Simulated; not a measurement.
{"step": "CO2* → CO* + O*", "covered_by": "CO*, 8 in the cell, or 8.5 a nm²", "face": "NiAl(110)", "about": "Part of a network of reactions for the thermal atomic layer deposition of NiAl on itself. The slab was cut from the crystal at rev-vdW-DF2's lattice (a = 2.881 Å), and is 6.2 Å thick, with its lowest 50% of atoms held and Al and Ni outermost. In rev-vdW-DF2 it had the lowest surface energy of 8 endings of 5 low-index faces that aren't polar, each in its smallest cell, at chemical potentials midway between those of the film's equilibria with its two neighbouring solids. In rev-vdW-DF2's tests of this slab with Cl, CO and an adatom, a finer k-mesh than the energies' moved an energy of adsorption by up to 0.02 eV (1.2%), a wider cell (where the site was the same) by 0.01 eV (1.1%), and more held layers by 0.04 eV (2.9%), where the percentages are of those energies' mean size.", "method": "Plane-wave PAW DFT in our DFT code. rev-vdW-DF2 made the structures and vibrations, from starts that learned potentials proposed, and r²SCAN+rVV10, optB88-vdW and RPBE are single points on those structures. optB88-vdW is close kin to rev-vdW-DF2, so their agreement shows little. RPBE has no dispersion, so it binds large fragments too weakly, to the slab and to each other. A star marks what is adsorbed. Energies are electronic, with no zero-point energy unless they say so. PET-MAD ran with D3 dispersion. The slab is Al32Ni32, with its lowest 32 atoms held, in a cell of 0.94 nm² by 22.5 Å, with a dipole correction. Its k-mesh is 2×2 shifted for structures and 3×3 for energies, which are extrapolated from a Gaussian smearing of 0.2 eV. Each energy had a search for lower electronic states. rev-vdW-DF2's also tested for a magnet, and the other methods have spin only where it found one. In a bond or a structure the slab's atoms are marked (s) and the layer's (l), and z is from the slab's highest atom under the layer alone. Atoms count as bonded within 1.22 times the sum of their covalent radii plus 0.1 Å, and hollows of different stacking aren't told apart. Wavenumbers are with the slab held still, so by the reduced mass the stretch of a bond to one of its atoms is too low, by up to about half where that atom is much the lighter. The layer is held still too, so the stretch of a heavy atom's bond to one of its light atoms can be several times too low. The layer's copies are spectators, and whatever the equation names is added to them. Every structure has that same count, which stay whole on the slab but are arranged anew, and its energy is taken against the layer alone, as its own search arranged it, which needn't be the lowest way. What is added can squeeze the spectators into the rest of a small cell, which can cost more than on a wide face at this coverage. Only a metal atom that is added, bare or in a complex, may bond to spectators, and not if one of its ligands is their like. Any other bond to one counts as another species, and so as another step. Whether such a layer would form, or last at a process's temperature, isn't tested here. Each reactant and product is at its lowest found, in a cell of its own with the whole layer.", "the_layer_alone_in_rev-vdW-DF2": {"copies_by_their_bonds": {"C to 1 Ni": 8}}, "search": "The learned potential PET-MAD began 18 scans and 40 guesses with the bonds half made, tried tops in 112 further arrangements of the spectators, and refined the lowest. DFT tried 2 of its lowest paths, and a lower one may exist. Moves between sites, of the spectators too, are taken to be faster than the step.", "known_errors": ["Against 15 barriers of small molecules on Ru, Rh, Ir and NiAl, derived from measurements (three are those of functionals that match molecular beams, one of them RPBE), the mean absolute error was 0.41 eV (46% of the mean size) in rev-vdW-DF2, 0.50 (55%) in r²SCAN+rVV10, 0.35 (39%) in optB88-vdW and 0.16 (18%) in RPBE. On average rev-vdW-DF2 put the 7 from the gas 0.56 eV (77%) too low, the 5 splittings on the surface 0.29 eV (31%) too low and the 3 recombinations 0.28 eV (22%) too high. In rev-vdW-DF2, 29 differences between them of over 0.2 eV (0.87 on average) were 58% off, and 86% had the right sign. So rev-vdW-DF2 missed our pass mark (0.2 eV and 25%, with differences under 50% off and 85% right in sign). RPBE met it. Trends between faces are barely tested. No measured case had a halogen, a precursor or a large ligand, or was on Mo or a silicide.", "That check is of clean faces. Among spectators only two values were checked, water's binding among O on Ru and CO's barrier to burning among O on Rh (with 0.44 of a layer, against the measured 0.5), and the mean absolute error was 0.18 eV (20% of the mean size) in rev-vdW-DF2, 0.33 (37%) in r²SCAN+rVV10, 0.18 (21%) in optB88-vdW and 0.27 (30%) in RPBE. These are too few for a pass.", "A lower arrangement may exist. A fragment that is no step's reactant has seldom had such a start.", "Of 161 random states and tops on covered faces, a search twice as long from another seed found one lower by over 0.1 eV for 29 (18%), by 1.12 eV at most, and only a higher one for 25. It found one for 1 of the 2 that had none.", "In 14 random cases with no spin in the narrower cells, VASP's r²SCAN+rVV10 gave the saddles' heights over their two ends within 0.008 eV of this program's on average (1.0% of their mean size), and 0.04 eV at worst."], "outcome": "The top is a saddle that was converged on DFT's forces, with a negative curvature along its mode. DFT relaxations from its two sides gave the structures before and after it. Those could stop at 0.05 eV/Å, so either may be a shelf and no true minimum.", "top_above_the_reactants_eV": {"covered": {"rev-vdW-DF2": 0.97, "r²SCAN+rVV10": 0.9, "optB88-vdW": 0.86, "RPBE": 1.78, "range": "0.92 eV, 82% of their mean size (0.11 eV without RPBE)"}, "clean": {"rev-vdW-DF2": 0.67, "r²SCAN+rVV10": 0.74, "optB88-vdW": 0.64, "RPBE": 0.59}}, "top_above_the_free_molecule_eV": {"covered": {"rev-vdW-DF2": 0.77, "r²SCAN+rVV10": 0.66, "optB88-vdW": 0.58, "RPBE": 1.92, "range": "1.34 eV, 136% of their mean size (0.19 eV without RPBE)", "signs": "agree"}, "clean": {"rev-vdW-DF2": -0.03, "r²SCAN+rVV10": -0.15, "optB88-vdW": -0.1, "RPBE": 0.78}}, "top_above_the_products_eV": {"covered": {"rev-vdW-DF2": 1.28, "r²SCAN+rVV10": 1.34, "optB88-vdW": 1.33, "RPBE": 1.3, "range": "0.06 eV, 5% of their mean size (0.06 eV without RPBE)"}, "clean": {"rev-vdW-DF2": 1.28, "r²SCAN+rVV10": 1.4, "optB88-vdW": 1.33, "RPBE": 1.35}}, "reaction_energy_eV": {"covered": {"rev-vdW-DF2": -0.31, "r²SCAN+rVV10": -0.44, "optB88-vdW": -0.47, "RPBE": 0.48, "range": "0.95 eV, 224% of their mean size (0.16 eV without RPBE)", "signs": "differ, but only by RPBE's"}, "clean": {"rev-vdW-DF2": -0.61, "r²SCAN+rVV10": -0.66, "optB88-vdW": -0.69, "RPBE": -0.76}}, "rise_of_the_top_from_the_clean_face_eV": {"rev-vdW-DF2": 0.8, "r²SCAN+rVV10": 0.81, "optB88-vdW": 0.68, "RPBE": 1.14, "range": "0.46 eV, 54% of their mean size (0.13 eV without RPBE)", "signs": "agree"}, "rates": {"about": "By transition-state theory, at kT/h over the highest in free energy of the top and the two sides, with no tunnelling, diffusion or count of equivalent paths. Where two fragments meet, a constant is per site, and is to be multiplied by both coverages. The adsorbate's atoms vibrate harmonically on a rigid slab, with imaginary modes and those under 50 cm⁻¹ raised to that, which understates the entropy of what is loosely bound. They leave out the layer's own vibrations and the entropy of its arrangements.", "°C": [200, 300, 400], "forward": {"rev-vdW-DF2_zero_point_change_to_the_top_eV": -0.06, "rev-vdW-DF2_prefactor_over_the_top_at_300_°C_per_s": "5.1e+10", "log10_rate_constant_per_s": {"rev-vdW-DF2": [1.0, 2.7, 3.9], "r²SCAN+rVV10": [1.8, 3.3, 4.4], "optB88-vdW": [2.2, 3.6, 4.7], "RPBE": [-7.6, -4.4, -2.1], "range": [9.8, 8.0, 6.8], "range_without_RPBE": [1.2, 0.9, 0.8]}}, "backward": {"rev-vdW-DF2_zero_point_change_to_the_top_eV": -0.01, "rev-vdW-DF2_prefactor_over_the_top_at_300_°C_per_s": "2.7e+12", "log10_rate_constant_per_s": {"rev-vdW-DF2": [-1.1, 1.3, 3.0], "r²SCAN+rVV10": [-1.7, 0.8, 2.5], "optB88-vdW": [-1.7, 0.8, 2.5], "RPBE": [-1.3, 1.1, 2.8], "range": [0.6, 0.5, 0.5], "range_without_RPBE": [0.6, 0.5, 0.5]}}, "from_the_gas": {"about": "Of an ideal gas that is trapped at every collision, and then either leaves or takes this step, on 15 sites a nm². It assumes a free way to where the path begins, which may be a ready hole in the layer, so the real chance may be orders of magnitude lower.", "collisions_per_site_and_s_at_10_Pa": [12000.0, 11000.0, 10000.0], "log10_chance_per_collision_if_the_way_in_is_free": {"rev-vdW-DF2": [-11.5, -10.0, -9.0], "r²SCAN+rVV10": [-10.3, -9.0, -8.1], "optB88-vdW": [-9.5, -8.4, -7.5], "RPBE": [-23.7, -20.1, -17.5], "range": [14.2, 11.7, 10.0], "range_without_RPBE": [2.0, 1.6, 1.5]}}}, "in_rev-vdW-DF2": {"apart": {"CO2*": "it lies clear of the slab", "CO*": "C to 1 Al", "O*": "O to 2 Al and 1 Ni"}, "along_the_path": {"before": {"eV_against_the_top_on_the_structures_mesh": -0.57, "parting_O1–C2_Å": 1.35, "bonded": "O to 1 Al; C to 1 Al"}, "top": {"eV_against_the_top_on_the_structures_mesh": 0.0, "parting_O1–C2_Å": 1.75, "bonded": "O to 1 Al and 1 Ni; C to 1 Al"}, "after": {"eV_against_the_top_on_the_structures_mesh": -0.85, "parting_O1–C2_Å": 2.67, "bonded": "O to 2 Al and 1 Ni; C to 1 Al"}}, "at_the_top": {"bonds_to_the_slab_Å": {"O1–Al(s)": [1.76], "O1–Ni(s)": [2.04], "C2–Al(s)": [2.0]}, "own_bonds_Å": {"O1–C2": 1.75, "C2–O3": 1.16}, "bader_charge_e": -1.59, "bader_charges_e": {"O1": -1.27, "C2": 0.78, "O3": -1.1}, "work_function_eV": {"the_layer_alone": 5.56, "with_it": 5.81}, "wavenumbers_cm-1": "213i 115 182 268 311 414 473 620 1926", "to_the_nearest_spectators_Å": ["O1–C(l) 2.72", "O1–C(l) 2.80", "C2–C(l) 2.86"], "structure_Å": "O1 0.00 0.00 1.29; C2 -0.38 -1.57 1.97; O3 -0.40 -1.60 3.14; Al(s) 1.06 0.35 -0.07; Ni(s) -1.81 0.53 0.51; Al(s) -0.54 -2.00 0.02; C(l) 0.10 2.69 1.66; C(l) -2.49 1.03 2.06; C(l) 2.37 -2.24 1.58"}}, "notes": ["CO2* is bound differently on the clean face (O to 1 Al (×2); C to 2 Al and 1 Ni), so the two faces' values are of unlike states.", "In RPBE the reactant lies above the free molecule at this structure, so barriers and rates from that state mean little there."], "notes_on_the_results": {"doubts": ["O*, with the layer, moves an atom of the slab by about 0.77 Å, so it doesn't simply lie on the face as that was cut.", "The top, with the layer, moves an atom of the slab by about 0.88 Å, so it doesn't simply lie on the face as that was cut."]}, "run_times": ["a search for a fragment's layers with the learned potential PET-MAD (104 atoms): 2,151 s on 16 vCPUs (AMD EPYC).", "anneals by molecular dynamics, and relaxations with a learned potential, and not DFT (80 atoms): 96 s on one shared H100.", "relaxations with a learned potential, and not DFT (80 atoms): 1 s on one shared H100.", "rev-vdW-DF2 relaxation of a slab in our DFT code, 5 runs (80 atoms): 92 to 254 s each on 16 vCPUs (AMD EPYC).", "rev-vdW-DF2 single point on a slab in our DFT code, with a search for lower electronic states, 3 runs (80 to 83 atoms): 16 to 562 s each on 16 vCPUs (AMD EPYC, Intel Xeon).", "a search for a fragment's poses with the learned potential PET-MAD (67 atoms): 356 s on 16 vCPUs (AMD EPYC).", "a search for a step's saddles with the learned potential PET-MAD, 2 runs (67 to 83 atoms): 773 to 1,300 s each on 16 vCPUs (AMD EPYC).", "a search for a fragment's poses among spectators with the learned potential PET-MAD (83 atoms): 244 s on 16 vCPUs (Intel Xeon).", "rev-vdW-DF2 search for a saddle and its ends in our DFT code, with the learned potential PET-MAD choosing the steps (83 atoms): 382 s on 16 vCPUs (AMD EPYC).", "r²SCAN+rVV10 single point on a slab in our DFT code, with a search for lower electronic states, 2 runs (80 to 83 atoms): 77 to 115 s each on 16 vCPUs (AMD EPYC).", "optB88-vdW single point on a slab in our DFT code, with a search for lower electronic states, 2 runs (80 to 83 atoms): 29 to 64 s each on 16 vCPUs (AMD EPYC, Intel Xeon).", "RPBE single point on a slab in our DFT code, with a search for lower electronic states, 2 runs (80 to 83 atoms): 20 to 28 s each on 16 vCPUs (AMD EPYC, Intel Xeon).", "rev-vdW-DF2 force constants of an adsorbate by finite differences in our DFT code (83 atoms): 483 s on 16 vCPUs (Intel Xeon)."]}